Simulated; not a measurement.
{"material": "amorphous Ho₀.₇Hf₀.₃O₁.₆₅ on 4H-SiC", "family": "amorphous insulators on GaN and silicon carbide", "design": {"channel": "4H-SiC", "host": "Ho", "guest": "Hf", "share": 0.3, "nitrogen": 0}, "what": "one cell of amorphous Ho₀.₇Hf₀.₃O₁.₆₅", "formula": "Hf11Ho26O61", "method": "Quenched from the melt with the learned potential PET-MAD, which also gave the vibrations, and relaxed with its cell in r²SCAN (our DFT code). The gap with vibrations is from one snapshot, so its difference from the gap at rest is noisy. A gap is at Γ. It passes over one filled level for every 20 anions, and up to as many empty ones that are spread over fewer than ten atoms. The optical permittivity is from r²SCAN in VASP.", "check_against_measurements": {"summary": "Barriers for holes were compared with 18 photoemission values from three groups, mostly of simple oxides on GaN. A change of insulator within one group's values was 0.63 eV off, against 1.03 eV for predicting no change, but among the metal oxides alone it was hardly better than predicting no change. Barriers for electrons failed the same check (1.6 eV off, no better than no change), and oxynitrides, the interface's own dipole and the other properties are unchecked.", "properties": {"barrier for holes": {"bar": "missed, with an error in a change of 0.63 eV, where 0.5 was allowed and predicting no change gives 1.03", "least_change_taken_as_resolved": "0.65 eV"}}, "failed": {"barrier for electrons": "an error in a change of 1.63 eV, against a bar of 0.50 and 1.60 for predicting no change"}}, "known_limit": "Against 12 measured cases on GaN and SiC, ten of this method's conduction edges were within about 0.8 eV, as often high as low. MgO's was about 3 eV too low, and that of an oxide of Al and Ti 1.5 eV too high. So a change in the barrier for electrons between insulators was no better than predicting none. Where our DFT code holds a lanthanide's 4f shell in the core, it uses pslibrary's PAW files with an added f projector. That projector was set by agreement with VASP, so a repeat in VASP isn't wholly independent.", "caveats": ["The learned potential treated Ho as Y. DFT has Ho with its 4f shell in the core, so the edges leave out any 4f levels.", "By our own rule, a cell is partly crystallised if its cations' strongest Bragg peak is over half a perfect crystal's. Glassy ones have 0.15 to 0.4 of it, and some lie between.", "The hybrid's gaps of these glasses can miss those of real films by about 2 eV either way. Silica's is 9.9 eV against a measured 8.9 (Afanas'ev and Stesmans, 2000), and MgO's barriers on GaN are 2.3 eV for holes and 0.1 for electrons, against a measured 1.2 and 2.8 (Supardan and colleagues, 2019)."], "quench_ps": 13.8, "partly_crystallised": false, "density_g_cm3": 8.781, "optical_permittivity_zz": 3.914, "gap_ev": {"r2scan": 4.262, "hse06": 5.262, "dielectric_dependent_pbe0": 6.049, "dielectric_dependent_pbe0_with_vibrations": 5.868}, "cations": {"Hf": {"anions_around": 5.909, "median_bond_angstrom": 2.091}, "Ho": {"anions_around": 6.385, "median_bond_angstrom": 2.288}}, "largest_force_left_ev_angstrom": 0.046, "structure_from_learned_potential": {"lattice_angstrom": [[11.173, 0.0, 0.0], [0.0, 11.173, 0.0], [0.0, 0.0, 11.173]], "sites_fractional": [["O", 0.8182, 0.3294, 0.317], ["Ho", 0.9241, 0.9397, 0.1473], ["O", 0.3011, 0.3804, 0.5064], ["O", 0.1429, 0.5034, 0.2235], ["Ho", 0.1225, 0.6523, 0.1119], ["Ho", 0.1147, 0.9969, 0.6607], ["O", 0.2073, 0.8524, 0.8], ["Ho", 0.5156, 0.8366, 0.7527], ["O", 0.9445, 0.2815, 0.1098], ["O", 0.5495, 0.248, 0.2289], ["Hf", 0.6288, 0.296, 0.896], ["O", 0.2095, 0.8716, 0.5096], ["O", 0.5704, 0.9538, 0.1445], ["O", 0.7593, 0.622, 0.9977], ["O", 0.3958, 0.4333, 0.2765], ["Hf", 0.6504, 0.9254, 0.3081], ["Hf", 0.2568, 0.6845, 0.8537], ["Ho", 0.0826, 0.7232, 0.5802], ["O", 0.5387, 0.6024, 0.0956], ["Ho", 0.3991, 0.8288, 0.4679], ["O", 0.5012, 0.9843, 0.4025], ["O", 0.7562, 0.6489, 0.5151], ["Ho", 0.9692, 0.4691, 0.337], ["Hf", 0.9695, 0.1716, 0.9519], ["O", 0.2033, 0.5982, 0.6995], ["O", 0.5318, 0.2297, 0.5017], ["O", 0.2391, 0.5165, 0.9461], ["O", 0.0615, 0.6637, 0.9211], ["O", 0.8627, 0.8521, 0.9646], ["Ho", 0.439, 0.7936, 0.1448], ["Ho", 0.6948, 0.335, 0.4625], ["O", 0.7756, 0.0549, 0.2771], ["Hf", 0.532, 0.4252, 0.1681], ["O", 0.8968, 0.5061, 0.8393], ["O", 0.0943, 0.8413, 0.1519], ["O", 0.4024, 0.622, 0.4993], ["O", 0.8341, 0.3972, 0.5812], ["O", 0.609, 0.1431, 0.9908], ["O", 0.0248, 0.1359, 0.551], ["Ho", 0.8708, 0.442, 0.0223], ["Ho", 0.7305, 0.649, 0.1937], ["Hf", 0.2813, 0.3445, 0.9657], ["Hf", 0.5889, 0.6243, 0.4577], ["O", 0.618, 0.4699, 0.8277], ["O", 0.2801, 0.2468, 0.1201], ["O", 0.2859, 0.7512, 0.0201], ["Ho", 0.4004, 0.4829, 0.6523], ["O", 0.7027, 0.7037, 0.7873], ["Ho", 0.4452, 0.1202, 0.0965], ["Ho", 0.9009, 0.2386, 0.6745], ["O", 0.8136, 0.2718, 0.869], ["O", 0.3313, 0.3343, 0.7887], ["O", 0.4662, 0.3519, 0.0055], ["O", 0.9124, 0.569, 0.1722], ["O", 0.3226, 0.968, 0.148], ["O", 0.3366, 0.0979, 0.9175], ["O", 0.3066, 0.7518, 0.2969], ["Ho", 0.2081, 0.9429, 0.9915], ["Hf", 0.5917, 0.6256, 0.92], ["O", 0.5854, 0.4827, 0.5743], ["O", 0.6934, 0.3815, 0.0678], ["O", 0.964, 0.8938, 0.5662], ["Hf", 0.3827, 0.1533, 0.7556], ["O", 0.9254, 0.699, 0.7038], ["O", 0.2428, 0.1392, 0.3662], ["Ho", 0.1952, 0.9357, 0.3061], ["O", 0.6358, 0.5099, 0.3141], ["Hf", 0.1575, 0.2606, 0.5253], ["Ho", 0.2638, 0.5478, 0.3696], ["O", 0.0974, 0.3153, 0.9242], ["O", 0.0797, 0.5973, 0.4445], ["O", 0.5603, 0.7768, 0.5755], ["O", 0.4302, 0.6491, 0.8029], ["O", 0.7721, 0.1646, 0.5504], ["Ho", 0.7563, 0.2138, 0.1718], ["O", 0.6782, 0.9506, 0.7492], ["Ho", 0.6931, 0.9631, 0.9515], ["O", 0.0786, 0.0727, 0.0522], ["Ho", 0.0841, 0.4691, 0.7967], ["O", 0.4367, 0.9958, 0.6772], ["O", 0.5507, 0.8081, 0.9497], ["O", 0.8353, 0.0786, 0.0342], ["O", 0.0263, 0.035, 0.293], ["O", 0.9992, 0.0941, 0.7945], ["Ho", 0.8928, 0.0432, 0.4416], ["Ho", 0.4011, 0.2529, 0.3708], ["Ho", 0.1125, 0.2095, 0.2164], ["Ho", 0.7809, 0.8182, 0.6203], ["O", 0.5544, 0.2124, 0.7552], ["Hf", 0.8868, 0.6994, 0.8799], ["O", 0.7279, 0.9366, 0.477], ["O", 0.079, 0.3181, 0.3754], ["O", 0.2462, 0.1434, 0.6404], ["O", 0.0686, 0.3507, 0.6496], ["Ho", 0.7573, 0.5318, 0.6843], ["O", 0.5677, 0.7524, 0.315], ["Ho", 0.6018, 0.0654, 0.5767], ["O", 0.7907, 0.8219, 0.235]]}, "structure_after_r2scan": {"lattice_angstrom": [[11.031, -0.007, 0.139], [-0.007, 11.149, -0.106], [0.139, -0.106, 11.116]], "sites_fractional": [["O", 0.8147, 0.3334, 0.3179], ["Ho", 0.9241, 0.9436, 0.147], ["O", 0.3008, 0.3817, 0.5053], ["O", 0.1432, 0.504, 0.223], ["Ho", 0.1246, 0.6529, 0.112], ["Ho", 0.1172, 0.9966, 0.6585], ["O", 0.2117, 0.8537, 0.8005], ["Ho", 0.5112, 0.8392, 0.7553], ["O", 0.9438, 0.2826, 0.1126], ["O", 0.5485, 0.2471, 0.2258], ["Hf", 0.6291, 0.2956, 0.8951], ["O", 0.2097, 0.8701, 0.5087], ["O", 0.5738, 0.956, 0.1436], ["O", 0.7587, 0.6212, 0.9969], ["O", 0.3932, 0.4297, 0.2769], ["Hf", 0.6509, 0.9273, 0.3076], ["Hf", 0.2548, 0.6861, 0.8534], ["Ho", 0.0844, 0.7226, 0.5813], ["O", 0.5353, 0.6031, 0.0949], ["Ho", 0.401, 0.8265, 0.4662], ["O", 0.4988, 0.9847, 0.4045], ["O", 0.7598, 0.6485, 0.5136], ["Ho", 0.969, 0.4708, 0.3329], ["Hf", 0.9698, 0.171, 0.9528], ["O", 0.2058, 0.5959, 0.6975], ["O", 0.5303, 0.227, 0.503], ["O", 0.2372, 0.52, 0.9522], ["O", 0.0629, 0.6663, 0.9213], ["O", 0.862, 0.853, 0.9662], ["Ho", 0.4406, 0.7957, 0.1428], ["Ho", 0.6967, 0.3303, 0.47], ["O", 0.778, 0.0576, 0.2802], ["Hf", 0.5335, 0.4275, 0.1682], ["O", 0.8995, 0.5058, 0.8356], ["O", 0.0958, 0.843, 0.1518], ["O", 0.4019, 0.6216, 0.4974], ["O", 0.8358, 0.3919, 0.5843], ["O", 0.6082, 0.1416, 0.9865], ["O", 0.0251, 0.1321, 0.5511], ["Ho", 0.874, 0.4405, 0.0194], ["Ho", 0.7317, 0.6502, 0.1906], ["Hf", 0.279, 0.3481, 0.9689], ["Hf", 0.5908, 0.6241, 0.4578], ["O", 0.6225, 0.4687, 0.8265], ["O", 0.2769, 0.2468, 0.1196], ["O", 0.2883, 0.7537, 0.0194], ["Ho", 0.3977, 0.4851, 0.6497], ["O", 0.7025, 0.7049, 0.7877], ["Ho", 0.4438, 0.1233, 0.0946], ["Ho", 0.9008, 0.2363, 0.6774], ["O", 0.8169, 0.2707, 0.8704], ["O", 0.3287, 0.3383, 0.7894], ["O", 0.4668, 0.3501, 0.0048], ["O", 0.9146, 0.57, 0.1682], ["O", 0.324, 0.9695, 0.1489], ["O", 0.3356, 0.098, 0.9175], ["O", 0.3055, 0.7508, 0.2952], ["Ho", 0.2103, 0.9429, 0.9933], ["Hf", 0.5891, 0.6265, 0.917], ["O", 0.5874, 0.4837, 0.5735], ["O", 0.6957, 0.3801, 0.0674], ["O", 0.9638, 0.8927, 0.5667], ["Hf", 0.3805, 0.1553, 0.755], ["O", 0.9256, 0.6987, 0.7019], ["O", 0.2418, 0.1413, 0.3661], ["Ho", 0.1966, 0.9349, 0.3062], ["O", 0.6353, 0.5135, 0.3087], ["Hf", 0.1569, 0.2586, 0.5215], ["Ho", 0.2623, 0.5465, 0.3701], ["O", 0.0947, 0.318, 0.9259], ["O", 0.0767, 0.5955, 0.4462], ["O", 0.5594, 0.7768, 0.5779], ["O", 0.4312, 0.6466, 0.8009], ["O", 0.7719, 0.1624, 0.5524], ["Ho", 0.7547, 0.2152, 0.1745], ["O", 0.6748, 0.9492, 0.7507], ["Ho", 0.6913, 0.9622, 0.9541], ["O", 0.0773, 0.0717, 0.0528], ["Ho", 0.0883, 0.4659, 0.7962], ["O", 0.4331, 0.9946, 0.6773], ["O", 0.5471, 0.8092, 0.9515], ["O", 0.8333, 0.0794, 0.0366], ["O", 0.028, 0.0348, 0.2942], ["O", 0.0009, 0.092, 0.7939], ["Ho", 0.893, 0.0384, 0.4444], ["Ho", 0.4035, 0.2527, 0.3712], ["Ho", 0.11, 0.2068, 0.2185], ["Ho", 0.7796, 0.8175, 0.6212], ["O", 0.5552, 0.2109, 0.7528], ["Hf", 0.8873, 0.6994, 0.8798], ["O", 0.7264, 0.9337, 0.4777], ["O", 0.076, 0.3205, 0.3758], ["O", 0.2464, 0.1449, 0.6382], ["O", 0.0671, 0.3466, 0.6521], ["Ho", 0.7613, 0.5337, 0.6819], ["O", 0.5666, 0.7542, 0.3158], ["Ho", 0.5993, 0.0634, 0.5778], ["O", 0.7935, 0.8223, 0.234]]}, "run_times": ["r²SCAN and HSE06 on the channel's crystal in our DFT code (8 atoms): 8 s on 16 vCPUs (Intel Xeon).", "melt, quench and vibrations of the glass with PET-MAD, 6 runs (98 atoms): 1,692 to 2,451 s each on 4 vCPUs (AMD EPYC).", "r²SCAN relaxation of the glass in our DFT code, 6 runs (98 atoms): 206 to 515 s each on 16 vCPUs (Intel Xeon).", "levels of the glass in our DFT code, once with HSE06 and twice with dielectric-dependent PBE0, 6 runs (98 atoms): 301 to 1,038 s each on 16 vCPUs (AMD EPYC, Intel Xeon).", "melt and quench of the insulator on the channel with PET-MAD, 10 runs (270 atoms): 1,234 to 2,832 s each on 16 vCPUs (AMD EPYC).", "r²SCAN relaxation of the stack in our DFT code, 10 runs (366 atoms): 221 to 665 s each on 16 vCPUs (AMD EPYC, Intel Xeon)."]}